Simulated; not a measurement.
{"formula": "Cs3Ag2Br2Cl3", "space_group": "I4/mmm", "property": "spin–orbit splittings at the band edges", "method": {"name": "r²SCAN with spin–orbit coupling", "program": "dft", "known_error": "In our tests on 11 semiconductors with no atom heavier than tellurium, r²SCAN's split-off energies were typically 5% under the measured ones (in Carrier and Wei, arXiv:cond-mat/0403409), while its gaps are usually too narrow, and its spin splittings have had only one test against measurement (Sakano et al., arXiv:1205.3005)."}, "notes": ["The bands, and so the gap, were made self-consistent with spin–orbit coupling, with no atom moved.", "The crystal has an inversion, which with time reversal keeps every level twofold, so no band's spins are split.", "Coordinates of k are in the reciprocal axes of the conventional cell.", "The remaining notes are on the crystal's structure and ground state.", "r²SCAN+rVV10 puts Cu's and Ag's filled d levels too high, so such a compound's gap is typically 1 to 2 eV too narrow, and can close."], "values": {"r²SCAN_gap_without_the_coupling_eV": 2.45, "r²SCAN_gap_with_the_coupling_eV": 2.44, "valence_top_at": "zone-boundary point k = (0.5, 0.5, 0)", "conduction_bottom_at": "Γ", "valence_spin_splitting_meV": 0, "valence_spin_splitting_coefficient_α_eV_Å": 0, "conduction_spin_splitting_meV": 0, "conduction_spin_splitting_coefficient_α_eV_Å": 0}, "structure": {"cell": {"a": 5.143, "c": 27.223}, "sites": [["Cs", "2a", 0, 0, 0], ["Cs", "4e", 0, 0, 0.3642], ["Ag", "4e", 0, 0, 0.2124], ["Br", "4d", 0, 0.5, 0.25], ["Cl", "2b", 0, 0, 0.5], ["Cl", "4e", 0, 0, 0.1206]], "relaxed_in": "r²SCAN+rVV10", "starting_structure": "a calculated one from the Alexandria database"}, "ground_state": {"method": "r²SCAN+rVV10", "program": "dft", "energy_above_hull_meV_per_atom": 39, "magnetic_order": "none"}, "notes_on_the_results": {"notes": ["Without the coupling, neither edge is a threefold level that lies clear of the other bands, so no split-off energy is given."]}, "run_times": {"this_property": ["r²SCAN single point, 2 runs (10 atoms): 13 s (25 k-points) and 18 s (100 k-points) on 4 vCPUs (Intel Xeon).", "r²SCAN single point with band energies, 6 runs (10 atoms, 25 k-points): from 8 s (bands at 8 k-points) to 37 s (bands at 31 k-points) on 4 vCPUs (Intel Xeon), summing to 1.9 min.", "r²SCAN+SOC single point with band energies (10 atoms, 25 k-points, with a search for the band edges over many further k-points): 14 s on 16 vCPUs (Intel Xeon).", "Together these used 14 vCPU-minutes."]}}